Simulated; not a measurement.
{"formula": "C5H16ClN2O4PPd", "space_group": "P-1", "property": "orbital make-up of the electronic states", "method": {"name": "r²SCAN+rVV10, with Löwdin's projections of the states", "program": "our DFT code", "known_error": "In our tests on 61 crystals, our DFT code and VASP agreed within 0.05 eV on a centre and 1 point on a share nine times in ten, but another choice of orbitals often changes a share by 10 to 60% of itself, and typically moves a centre by 0.1 eV, or by 0.3 for an early metal's d and 0.7 for a metal's p."}, "notes": ["Our DFT code projects the states on free atoms' orbitals, made orthogonal by Löwdin's method, and our own script averages over energy, so counts and shares are approximate.", "A shell's centre is the mean energy of the middle 80% of its filled states, over all its element's atoms, and its marks are the means around their 10% and 90% points. Its count includes its share of the bonds, so a formally empty shell has one too.", "What a shell has below the lowest energy that is counted, as in the 2s bands of N, O and F, is left out, so its count can be short.", "Energies are from the valence-band top, and states are counted down to −12 eV. A shell may have gaps between its marks, so its centre is a mean and needn't be a level. Weight in a distant band can pull a mark far out, and the centre too.", "The shares of the highest filled and the lowest empty state are means over any states that are degenerate with them. Those within 0.3 eV can differ, since a flatter band nearby can outweigh that state.", "The rest of the states lies in shells that aren't named, such as most elements' outer s, or in no orbital, as between the atoms. Most metals' empty p shells aren't projected on, so their neighbours' counts and shares take in part of that weight.", "The remaining notes are on the crystal's structure and ground state.", "In a crystal of molecules, the gap in r²SCAN+rVV10 was typically 35 to 45% narrower than by G₀W₀ in our tests."], "values": {"filled_shells": {"N 2p": {"electrons_per_atom": 3.8, "centre_eV": -6.25, "lower_mark_eV": -9.5, "upper_mark_eV": -2.4}, "H 1s": {"electrons_per_atom": 0.6, "centre_eV": -5.79, "lower_mark_eV": -9.8, "upper_mark_eV": -3.2}, "Pd 4d": {"electrons_per_atom": 8.7, "centre_eV": -1.77, "lower_mark_eV": -5.1, "upper_mark_eV": -0.4}, "C 2p": {"electrons_per_atom": 3.0, "centre_eV": -5.22, "lower_mark_eV": -8.5, "upper_mark_eV": -2.9}, "P 3p": {"electrons_per_atom": 1.3, "centre_eV": -6.34, "lower_mark_eV": -9.7, "upper_mark_eV": -3.2}, "O 2p": {"electrons_per_atom": 5.0, "centre_eV": -4.06, "lower_mark_eV": -8.0, "upper_mark_eV": -1.7}, "Cl 3p": {"electrons_per_atom": 5.5, "centre_eV": -2.33, "lower_mark_eV": -4.1, "upper_mark_eV": -0.8}}, "shares_within_0.3_eV_of_the_valence_band_top_percent": {"Pd 4d": 73, "N 2p": 8, "Cl 3p": 4, "O 2p": 2, "C 2p": 1, "H 1s": 1, "the rest": 10}, "shares_within_0.3_eV_of_the_conduction_band_bottom_percent": {"Pd 4d": 47, "N 2p": 24, "Cl 3p": 10, "O 2p": 6, "H 1s": 2, "C 2p": 1, "P 3p": 1, "the rest": 9}, "shares_of_the_highest_filled_state_percent": {"Pd 4d": 73, "N 2p": 8, "Cl 3p": 4, "O 2p": 3, "C 2p": 1, "H 1s": 1, "the rest": 10}, "shares_of_the_lowest_empty_state_percent": {"Pd 4d": 48, "N 2p": 23, "Cl 3p": 9, "O 2p": 6, "H 1s": 2, "C 2p": 1, "P 3p": 1, "the rest": 10}}, "structure": {"cell": {"a": 7.105, "b": 7.825, "c": 10.283, "alpha": 98.18, "beta": 99.26, "gamma": 94.74}, "sites": [["N", "2i", 0.1832, 0.2521, 0.171], ["N", "2i", 0.2633, 0.1542, 0.9216], ["H", "2i", 0.0111, 0.3955, 0.3696], ["H", "2i", 0.0362, 0.2512, 0.1551], ["H", "2i", 0.0435, 0.3154, 0.9259], ["H", "2i", 0.1309, 0.9719, 0.5926], ["H", "2i", 0.2053, 0.4047, 0.5034], ["H", "2i", 0.1944, 0.0919, 0.8299], ["H", "2i", 0.2071, 0.5142, 0.1331], ["H", "2i", 0.2265, 0.5345, 0.3783], ["H", "2i", 0.2616, 0.4174, 0.8955], ["H", "2i", 0.4067, 0.1673, 0.918], ["H", "2i", 0.4163, 0.4072, 0.1293], ["H", "2i", 0.3926, 0.1829, 0.6285], ["H", "2i", 0.4162, 0.7884, 0.2753], ["H", "2i", 0.4677, 0.8131, 0.7125], ["H", "2i", 0.4736, 0.5868, 0.6627], ["H", "2i", 0.4831, 0.7305, 0.5454], ["Pd", "2i", 0.2268, 0.0201, 0.0693], ["C", "2i", 0.1673, 0.4085, 0.3966], ["C", "2i", 0.1994, 0.3286, 0.9537], ["C", "2i", 0.2522, 0.2624, 0.3183], ["C", "2i", 0.2606, 0.3907, 0.1021], ["C", "2i", 0.4708, 0.2837, 0.3507], ["P", "2i", 0.1611, 0.0479, 0.3517], ["O", "2i", 0.0632, 0.9501, 0.671], ["O", "2i", 0.2083, 0.9138, 0.2405], ["O", "2i", 0.2404, 0.0214, 0.4909], ["O", "2i", 0.4648, 0.2636, 0.7042], ["Cl", "2i", 0.2759, 0.7611, 0.9466]], "relaxed_in": "r²SCAN+rVV10", "starting_structure": "a measured one from the Crystallography Open Database"}, "ground_state": {"method": "r²SCAN+rVV10", "program": "our DFT code", "energy_above_hull_meV_per_atom": 131, "magnetic_order": "none"}, "run_times": {"this_property": ["Our DFT code, r²SCAN+rVV10 single point with density of states (60 atoms, 48 k-points, 384-point k-mesh for the density of states): 2.1 min on 16 vCPUs (AMD EPYC)."]}}